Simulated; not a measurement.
{"material": "amorphous Si₉₂B₈ oxynitride with 91% N", "nominal_atomic_percent": {"B": 3.41, "N": 52.23, "O": 5.17, "Si": 39.2}, "how_its_cells_were_made": "The learned potential PET-MAD-S 1.6 cooled 6 melts of about 102 atoms (starting temperature 4100 to 4300 K) at 110 to 120 K/ps, with its pressure corrected to DFT's, to 45% of their starting temperature, and then to 300 K in a few ps. VASP, in r²SCAN+rVV10 without spin, then relaxed each glass's atoms and volume at 0 K. Springs kept the hot anions from pairing. So fast a quench leaves more disorder than a real glass has, and the composition may really crystallise or unmix.", "cell": "Number 2 of 6. One cell's values scatter about the glass's.", "atoms_in_the_cell": {"B": 4, "N": 54, "O": 5, "Si": 40}, "structure": {"method": "A learned potential's quench, last relaxed in r²SCAN+rVV10 by our DFT code.", "cubic_cell_side_angstrom": 10.38, "positions_angstrom": {"B": [[8.29, 8.34, 1.29], [1.59, 3.72, 8.63], [4.08, 1.45, 5.83], [7.11, 4.52, 2.04]], "N": [[5.8, 10.01, 1.07], [7.18, 7.57, 7.77], [1.2, 8.83, 5.88], [4.25, 2.16, 4.57], [2.19, 6.29, 6.75], [2.16, 3.59, 5.51], [9.8, 2.59, 6.6], [9.54, 1.07, 9.26], [10.17, 4.59, 4.81], [4.18, 7.26, 2.18], [8.83, 6.24, 9.53], [7.08, 4.49, 0.61], [5.11, 10.08, 3.59], [2.97, 3.76, 8.14], [1.15, 2.79, 9.63], [6.09, 9.64, 6.14], [8.02, 3.55, 2.67], [9.4, 9.44, 7.79], [8.62, 7.9, 5.44], [4.63, 2.04, 1.83], [1.15, 7.0, 9.52], [7.62, 1.21, 7.72], [0.59, 4.63, 8.06], [8.16, 9.15, 0.03], [1.91, 2.96, 1.81], [8.4, 5.19, 6.82], [5.56, 10.2, 8.84], [3.72, 4.51, 3.1], [6.32, 5.58, 2.66], [0.68, 9.73, 10.25], [1.06, 0.79, 7.51], [7.31, 8.3, 2.44], [10.07, 4.84, 0.8], [4.28, 4.97, 5.73], [0.23, 1.93, 4.07], [7.95, 0.7, 3.01], [9.36, 0.01, 5.57], [1.71, 8.02, 1.51], [5.29, 2.69, 9.62], [9.6, 7.73, 1.35], [4.84, 1.79, 7.04], [10.05, 7.01, 7.05], [2.68, 9.09, 8.24], [10.03, 2.05, 1.48], [3.43, 9.19, 0.16], [5.7, 7.74, 10.09], [6.24, 7.13, 5.01], [8.54, 3.54, 8.97], [4.32, 4.7, 0.76], [3.8, 7.92, 5.16], [8.55, 6.06, 3.83], [7.37, 1.72, 0.45], [3.43, 0.14, 5.83], [0.17, 10.18, 2.77]], "O": [[3.25, 1.17, 9.16], [1.8, 6.86, 4.02], [4.75, 7.04, 7.37], [2.55, 0.71, 2.9], [5.81, 5.29, 8.82]], "Si": [[5.62, 4.32, 10.09], [2.07, 9.97, 6.85], [4.8, 6.61, 5.78], [9.08, 4.51, 3.56], [3.66, 3.79, 4.62], [2.57, 7.41, 2.72], [1.96, 8.53, 9.85], [6.64, 9.92, 2.7], [9.19, 6.11, 5.49], [8.55, 6.56, 7.89], [9.53, 0.51, 4.0], [7.09, 8.2, 6.12], [4.62, 9.45, 5.17], [0.37, 9.02, 1.61], [3.54, 3.45, 1.73], [8.08, 1.93, 9.22], [3.84, 10.0, 9.08], [8.57, 4.69, 10.18], [1.06, 1.48, 2.6], [9.47, 9.72, 9.41], [9.85, 8.79, 6.28], [10.19, 6.53, 0.21], [8.37, 1.95, 1.87], [2.18, 7.51, 5.52], [0.57, 3.3, 0.8], [4.08, 2.44, 8.43], [4.7, 5.59, 2.2], [6.52, 9.28, 9.97], [5.81, 6.9, 8.57], [4.67, 8.41, 0.95], [5.65, 1.53, 0.55], [9.38, 3.95, 7.52], [9.46, 0.85, 7.1], [0.87, 1.18, 9.14], [2.82, 4.7, 6.66], [4.1, 1.09, 3.21], [0.49, 3.07, 5.31], [0.96, 6.31, 7.92], [7.11, 6.87, 3.52], [6.12, 0.57, 7.33]]}}, "density": {"method": "The volume that VASP's r²SCAN+rVV10 gave after the learned potential's quench.", "known_error": "It was 4% from the measured density (root mean square) in 45 oxide glasses and dense films.", "g_per_cm3": 2.97}, "thermal_conductivity": {"method": "Calculated by the harmonic theory of Allen and Feldman, in r²SCAN+rVV10 without spin, by our plane-wave PAW DFT code. That relaxed the cell's atoms again at its volume, to 0.003 eV/Å, and found its force constants by perturbation theory, at 500 eV and Γ. They were interpolated to 4×4×4 wavevectors, with the long-ranged forces of the Born charges. A mode's diffusivity sums its couplings to the others by the heat flux, and we gave that sum's delta function a Gaussian's standard deviation of 1.8 meV, which is four spacings of the lower half of the modes. The modes have Bose–Einstein statistics, and the structure is frozen at every temperature. Anharmonicity, the long free paths of sound waves, any electrons' heat and a film's interfaces are left out.", "known_error": "It usually reads low, and it failed its check on films. For about 55 bulk oxide glasses at room temperature, it gave a median 0.8 of the measured value, and 0.65 to 1.1 for eight in ten. About a quarter of those were measured as diffusivities, which we multiplied by our own heat capacities. For 19 oxide and nitride films the median was 0.8 too, but that range was 0.5 to 1.6, and it predicted the changes between one laboratory's films no better than assuming none. In–Zn and In–Ga–Zn oxides read 0.45 to 0.75, and no oxide of Hf or Zr could be checked. Other temperatures are nearly unchecked, and the cold values can be much lower still, as Si₃N₄'s was at 100 K.", "cautions": ["Some of these results are doubtful; see the notes after them."], "at_300_k_w_per_m_k": 1.36, "along_x_y_and_z_at_300_k_w_per_m_k": [1.36, 1.4, 1.33], "by_temperature_w_per_m_k": {"100 K": 0.466, "150 K": 0.777, "200 K": 1.03, "250 K": 1.22, "300 K": 1.36, "400 K": 1.56, "500 K": 1.68, "600 K": 1.76}, "notes_on_the_results": {"cautions": ["In this cell, halving or doubling the Gaussian changes the value at 100 K by 16%."]}}, "dielectric_response": {"method": "Perturbation theory in r²SCAN+rVV10 by our DFT code, on a shifted 2×2×2 mesh, with the ions' part from the harmonic modes at Γ. One soft mode can dominate that part in a cell.", "known_error": "These weren't themselves checked against measurements. In 356 oxide cells both constants were a median 2% above those of a method in VASP, whose static constant erred by about 25% against measured oxides. That one was 1.6 to 1.8 times too high for five of nine films with much La or Zr, and only 0.4 to 0.6 of the four highest measured constants, those of Nb₂O₅, SrTa₂O₆, LaLuO₃ and a bismuth borate.", "electronic_dielectric_constant": 4.07, "static_dielectric_constant": 8.73, "mean_born_charges_e": {"B": 2.08, "N": -2.42, "O": -2.03, "Si": 3.32}}, "run_times": ["r²SCAN+rVV10 relaxation, perturbation theory with a field and Allen–Feldman sums in our DFT code (103 atoms): 315 s on 16 vCPUs (AMD EPYC)."]}